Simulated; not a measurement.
{"formula": "LiBaYS3", "space_group": "Cmcm", "property": "effective masses", "method": {"name": "r²SCAN without spin–orbit coupling or phonons, as the bare bands' conductivity masses, averaged over each edge's carriers at 300 K", "program": "The DFT code and BoltzTraP2 26.3.1", "known_error": "In our tests against HSE06 with spin–orbit coupling, r²SCAN's mean masses were 8% off for the electrons of 12 semiconductors and 13% off for the holes of nine, which were mostly too light."}, "notes": ["A carrier's mass is the harmonic mean over directions.", "The distance to the next band is the least at one k-point, among the states within 0.1 eV of the edge.", "Coordinates of k are in the reciprocal axes of the conventional cell.", "The remaining notes are on the crystal's structure and ground state.", "The gap in r²SCAN is typically 20 to 30% too narrow, by our tests."], "structure": {"cell": {"a": 4.094, "b": 13.51, "c": 10.293}, "sites": [["Li", "4c", 0, 0.4708, 0.25], ["Ba", "4c", 0, 0.7448, 0.25], ["Y", "4a", 0, 0, 0], ["S", "4c", 0, 0.066, 0.25], ["S", "8f", 0, 0.3699, 0.0611]], "relaxed_in": "r²SCAN", "starting_structure": "a calculated one, made by putting other elements into a structure from the Materials Project or the Crystallography Open Database and relaxing it with the learned potential PET-OMat"}, "values": {"electron_mass_mₑ": 0.51, "electron_masses_by_direction_mₑ": {"along a": 0.33, "along b": 0.6, "along c": 0.82}, "electron_density_of_states_mass_mₑ": 0.54, "effective_density_of_conduction_states_at_300_K_per_cm3": 9.9e+18, "conduction_bottom_at": "zone-boundary point k = (0, 1, 0)", "distance_to_the_next_conduction_band_eV": 0.64, "hole_mass_mₑ": 1.1, "hole_masses_by_direction_mₑ": {"along c": 0.81, "along b": 1.2, "along a": 1.4}, "hole_density_of_states_mass_mₑ": 1.5, "effective_density_of_valence_states_at_300_K_per_cm3": 4.8e+19, "valence_top_at": "Γ", "distance_to_the_next_valence_band_eV": 0.0}, "ground_state": {"method": "r²SCAN", "program": "dft", "energy_above_hull_meV_per_atom": 0, "magnetic_order": "none"}, "run_times": {"this_property": ["r²SCAN single point with band energies (12 atoms, 48 k-points, bands at 48 k-points): 13 s on 4 vCPUs (AMD EPYC).", "r²SCAN single point with band energies, 5 runs (12 atoms, 48 k-points): from 6 s (bands at 170 k-points) to 19 s (bands at 320 k-points) on 16 vCPUs, summing to 49 s.", "BoltzTraP2, band interpolation and Boltzmann transport (12 atoms, 7 bands, 617 irreducible k-points): 13 s on 4 vCPUs (AMD EPYC).", "Together these used 15 vCPU-minutes."]}}